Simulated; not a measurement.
{"formula": "MgV3O8", "space_group": "P2_1/c", "property": "relaxed structure and formation energy", "method": {"name": "r²SCAN+U (U = 1 eV on V)", "program": "dft", "known_error": "On oxides and halides with a U in our tests, it missed measured formation enthalpies by 0.03 eV per atom and volumes by 1% on average. Its competing phases and elements may have used one too. Put on one zero, their energies agreed within 0.13 meV per atom in nine of ten, but about one magnetic run in fifty ended in another state."}, "notes": ["A learned potential took the relaxation's first steps, and DFT finished it. No distortion of lower symmetry was looked for, except any that an order of spins or orbitals brings, so the crystal may be unstable against one.", "The hull is built from a list of measured and predicted phases of these elements, in the same method. Most of those were relaxed by a learned potential and then loosely by DFT, which in a few left the potential's cell as it was.", "The energies of the metals with a U, and of O₂, F₂ and Cl₂, each have a shift that is fitted to measured formation enthalpies.", "A label such as V1 counts that element's sites, in the structure's order.", "The formation energy is relative to hcp Mg, V's fitted energy and O₂'s fitted energy.", "The relaxed crystal is itself among the listed phases, one from the Materials Project.", "In our tests on six oxides and oxyhalides of Ti or V with one d electron, the gap in r²SCAN with a U was 0.1 to 0.7 eV too narrow in three, but about 0.8 too wide in the three whose measured gaps are only 0.1 to 0.2 eV.", "r²SCAN+U can choose the wrong magnetic order, or give one to a crystal that really has none.", "A U can give moments to a compound with one d electron that really has none, as it does the metal SrVO₃, and VO₂, whose ions really pair."], "caution": "Some of these results are doubtful; see the notes after them.", "structure": {"cell": {"a": 7.733, "b": 8.546, "c": 10.354, "beta": 119.47}, "sites": [["Mg", "4e", 0.2021, 0.1853, 0.3842], ["V", "4e", 0.2107, 0.5015, 0.1843], ["V", "4e", 0.2382, 0.6792, 0.8997], ["V", "4e", 0.2754, 0.5074, 0.6221], ["O", "4e", 0.1075, 0.1557, 0.7152], ["O", "4e", 0.1306, 0.6682, 0.2311], ["O", "4e", 0.1886, 0.5041, 0.007], ["O", "4e", 0.1887, 0.6666, 0.5154], ["O", "4e", 0.2034, 0.1526, 0.0235], ["O", "4e", 0.2151, 0.5032, 0.7642], ["O", "4e", 0.461, 0.0148, 0.8039], ["O", "4e", 0.4787, 0.6937, 0.9888]], "relaxed_in": "r²SCAN+U (U = 1 eV on V)", "before_relaxation": {"source": "a calculated one from the Materials Project", "space_group": "P2_1/c", "cell": {"a": 7.848, "b": 8.685, "c": 10.564, "beta": 119.88}, "sites": [["Mg", "4e", 0.2068, 0.1846, 0.3858], ["V", "4e", 0.2069, 0.5033, 0.1809], ["V", "4e", 0.2336, 0.6796, 0.8965], ["V", "4e", 0.2739, 0.5055, 0.6219], ["O", "4e", 0.1121, 0.1572, 0.7168], ["O", "4e", 0.1265, 0.669, 0.229], ["O", "4e", 0.183, 0.5051, 0.0029], ["O", "4e", 0.1914, 0.6653, 0.5148], ["O", "4e", 0.1997, 0.1549, 0.0224], ["O", "4e", 0.2113, 0.5037, 0.7625], ["O", "4e", 0.4602, 0.0069, 0.7988], ["O", "4e", 0.4784, 0.6936, 0.9866]]}}, "values": {"formation_energy_eV_per_atom": -2.525, "energy_above_hull_meV_per_atom": 3, "band_gap_eV": 1.61, "gap_is_direct": true, "least_direct_gap_eV": 1.61, "density_g_per_cm3": 3.4, "volume_Å3_per_atom": 12.41, "magnetic_order": "ferromagnetic", "kind_of_order_is_decided_in_this_method": false, "net_moment_μB_per_formula_unit": 1.0, "dimensions_of_bonding": 3, "is_polar": false, "nearest_neighbours_Å": {"V–O": 1.62, "Mg–O": 2.0}, "neighbours": {"Mg": "6 O at 2.00 to 2.25 Å [MgO₆ octahedron, uneven bonds, angles 76 to 109°]", "V1 and V3": "4 O at 1.63 to 1.79 Å [VO₄ tetrahedron, angles 105 to 115°]", "V2": "6 O (1 at 1.62, 4 at 1.94 to 2.01 and 1 at 2.34 Å) [VO₆ octahedron, uneven bonds, angles 74 to 108°]", "O1": "2 V at 1.67 and 2.34 Å and 1 Mg at 2.05 Å", "O2, O3 and O6": "2 V (1 at 1.72 to 1.76 and 1 at 2.00 to 2.01 Å) and 1 Mg at 2.07 to 2.25 Å", "O4": "2 V at 1.67 and 1.94 Å (145° apart)", "O5 and O8": "1 V at 1.62 to 1.63 Å and 1 Mg at 2.00 to 2.15 Å", "O7": "2 V at 1.72 and 1.79 Å (161° apart)"}, "shortest_distances_of_other_pairs_Å": {"Mg–V": 3.12, "V–V": 3.36}, "lowest_mixture_of_other_formulas": [{"formula": "MgV2O6", "space_group": "C2/c", "share_of_atoms": 0.75, "formation_energy_eV_per_atom": -2.549, "structure_is_by_analogy": true}, {"formula": "VO2", "space_group": "P2_1/c", "share_of_atoms": 0.25, "formation_energy_eV_per_atom": -2.465, "structure_is_from": "our own calculations"}], "energy_above_that_mixture_meV_per_atom": 3}, "measured": ["Measured on MgV3O8 (orthorhombic): density 3.42 g/cm³ (calculated from unit cell, X-ray).", "Measured on MgV3O8 (orthorhombic): density 3.39 g/cm³ (observed).", "Measured on MgV3O8 (orthorhombic): density 3.39 g/cm³ (observed density)."], "notes_on_the_results": {"notes": ["The lowest orders that were compared lie within 1 meV per magnetic atom of each other, so in this method the crystal would order only below about 10 K, if at all, unless other pairs of spins couple more strongly.", "Through its 6 O, Mg shares edges with 2 V, and corners with 6 V. Through its 4 O, V1 shares corners with 3 Mg and 4 V (V–O–V 120 to 161°). Through its 6 O, V2 shares edges with 2 Mg, and corners with 1 Mg and 5 V (V–O–V 120 to 145°). Through its 4 O, V3 shares corners with 2 Mg and 3 V (V–O–V 127 to 161°).", "The MgV₂O₆ in the mixture lies 12 meV per atom below a measured form, which is in space group C2/m (COD 1522587).", "Another structure of this formula, one from the Materials Project in space group C2/c, lies 1 meV per atom above the crystal, which counts as a tie, and has nearly the same volume.", "The magnetic order is undecided, since the lowest states are too close to rank with confidence.", "Occupations of the d shells' natural orbitals, out of 1 for each spin, with U = 1 eV on V: V1, majority 0.36, 0.35, 0.33, 0.30, 0.27 and minority 0.35, 0.34, 0.33, 0.28, 0.27; V2, majority 0.96, 0.36, 0.29, 0.28, 0.24 and minority 0.31, 0.23 × 2, 0.22, 0.09; V3, majority 0.37, 0.35, 0.32, 0.31, 0.28 and minority 0.36, 0.35, 0.32, 0.29, 0.27.", "The electrons with a U may settle in several states, and this is the lowest that a search found in this cell.", "The band gap is direct, at Γ. Both edges of the gap belong to the majority spin."]}, "run_times": {"relaxation_and_ground_state": ["The learned potential PET-OMat, first guess at the structure, which DFT may not use (48 atoms): 15 s on 4 vCPUs (AMD EPYC).", "r²SCAN+U single point, 5 runs (48 atoms, spin-polarised): from 34 s (12 k-points, light settings) to 3.1 min (60 k-points) on 4 vCPUs, summing to 7.0 min.", "r²SCAN+U single point, 18 runs: from 9 s (48 atoms, 3×3×3 k-mesh, light settings) to 81 s (48 atoms, 60 k-points, spin-polarised) on 16 vCPUs (AMD EPYC), summing to 11 min.", "r²SCAN+U single point (48 atoms, 60 k-points, spin-polarised): 5 s on one H100 GPU.", "r²SCAN+U search for the lowest filling of the orbitals (48 atoms, 6 k-points, spin-polarised, light settings): 20 s on 16 vCPUs (Intel Xeon).", "r²SCAN+U search for the lowest filling of the orbitals (48 atoms, 6 k-points, spin-polarised, light settings): 49 s on 4 vCPUs (Intel Xeon 6975P-C).", "r²SCAN+U relaxation (48 atoms, 16 k-points, spin-polarised, 9 steps): 30 s on 16 vCPUs (AMD EPYC).", "r²SCAN+U single point with band energies, 2 runs (48 atoms, 60 k-points, spin-polarised): 4 s (bands at 15 k-points) and 5 s (bands at 70 k-points) on one H100 GPU.", "Together these used 3.8 vCPU-hours and 14 s of an H100."]}}